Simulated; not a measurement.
{"formula": "Lu2Au2Sn", "space_group": "P4_2/mnm", "property": "Bader charges", "method": {"name": "r²SCAN, with Bader's analysis of the density", "program": "our DFT code", "known_error": "In our tests on over 100 crystals, our DFT code's and VASP's mean charges of an element differed by 0.01 e in the median, and by about 0.3 e at most, in perchlorates, where our DFT code's match a calculation with all the electrons."}, "notes": ["A Bader charge is not an oxidation state: in a salt it's usually smaller, and in an alloy it also counts how the atoms share the space.", "Our own script averages the atoms' charges, and gives any maximum of the density on a bond between two like atoms of a non-metal or metalloid to those atoms.", "Electrons between the atoms, as in an electride, count as an atom's unless the density has a maximum there.", "The values leave out spin–orbit coupling."], "caution": "The crystal's structure or ground state is in some doubt; see the notes after the results.", "structure": {"cell": {"a": 7.76, "c": 7.316}, "sites": [["Lu", "4f", 0.1538, 0.1538, 0], ["Lu", "4g", 0.3154, 0.6846, 0], ["Au", "8j", 0.3712, 0.3712, 0.2182], ["Sn", "4d", 0, 0.5, 0.25]], "relaxed_in": "r²SCAN", "starting_structure": "a calculated one from the Open Quantum Materials Database"}, "values": {"mean_charges_e": {"Lu": 1.71, "Au": -1.51, "Sn": -0.4}, "mean_basin_volumes_Å3": {"Lu": 14.8, "Au": 26.2, "Sn": 28.1}}, "ground_state": {"method": "r²SCAN", "program": "our DFT code", "energy_above_hull_meV_per_atom": 38, "magnetic_order": "none"}, "notes_on_the_results": {"notes": ["The remaining notes are on the crystal's structure and ground state.", "Learned potentials relaxed some other structures of this formula and put them higher, and DFT didn't calculate them, so one may still be lower."]}, "run_times": {"this_property": ["Our DFT code, r²SCAN single point with Bader charges (20 atoms, 200 k-points): 34 s on 16 vCPUs (Intel Xeon)."]}}